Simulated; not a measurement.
{"formula": "MgZnS2", "space_group": "R3m", "property": "piezoelectric response", "method": {"name": "r²SCAN, from the Berry phases and stresses of strained cells, the Born charges and the vibrations at Γ, at 0 K", "program": "dft", "known_error": "In our tests of r²SCAN on three crystals like wurtzite, d₃₃ was 2 to 20% from the measured one, and a soft crystal's coefficients, or those whose electrons' and atoms' parts largely cancel, can be much further off."}, "notes": ["The coefficients are the independent ones of one domain, in Voigt's notation, with x along a and y in the plane of a and b. e is for a held strain, and d for a free crystal. Both change sign in the inverted crystal.", "The remaining notes are on the crystal's structure and ground state.", "The gap in r²SCAN is typically 20 to 30% too narrow, by our tests."], "values": {"largest_longitudinal_e_C_per_m2": 0.25, "largest_longitudinal_d_pC_per_N": 3.4, "largest_shear_d_pC_per_N": 6.4, "size_of_hydrostatic_d_pC_per_N": 0.0, "largest_longitudinal_g_mV_m_per_N": 50.0, "largest_thickness_coupling_k2_percent": 0.8, "largest_shear_thickness_coupling_k2_percent": 1.7, "largest_clamped_film_e31f_C_per_m2": 0.25, "largest_harvesting_figure_GPa": 0.95, "e_C_per_m2": {"e15": 0.15, "e22": 0.15, "e31": 0.12, "e33": -0.24}, "d_pC_per_N": {"d15": 5.6, "d22": 1.6, "d31": 1.5, "d33": -3.0}, "elastic_constants_GPa": {"C11": 111, "C12": 49.0, "C13": 42.0, "C33": 122, "C44": 21.5, "C14": -10.1}}, "structure": {"cell": {"a": 3.904, "c": 19.182}, "sites": [["Mg", "3a", 0, 0, 0], ["Zn", "3a", 0, 0, 0.4997], ["S", "3a", 0, 0, 0.378], ["S", "3a", 0, 0, 0.8721]], "relaxed_in": "r²SCAN", "starting_structure": "a calculated one from the Alexandria database"}, "ground_state": {"method": "r²SCAN", "program": "dft", "energy_above_hull_meV_per_atom": 34, "magnetic_order": "none"}, "notes_on_the_results": {"notes": ["The longitudinal e is largest in size along (x, y, z) = (0.00, 0.93, 0.37), at +0.25 C/m². Of that, −0.61 comes from the electrons with the atoms held, and +0.86 from the atoms' shifts.", "A plate's most nearly longitudinal thickness vibration has a coupling k² of up to 0.8%, with the plate's normal along (x, y, z) = (0.00, 0.93, 0.38). Along it, the static permittivity with the cell held is 7.6, and the stiffness against stretching is 117 GPa. A shear thickness vibration's k² is up to 1.7%, with the normal along a. Its motion is along (x, y, z) = (0.00, 0.84, −0.54), with an e of 0.21 C/m² in size and a stiffness at zero field of 37.5 GPa. The static permittivity along that normal is 7.7.", "In a film that its substrate holds in the plane, the transverse coefficient e₃₁,f, which is the charge on its faces for a stretch in the plane, is up to 0.25 C/m² in size, with the film's normal along (x, y, z) = (0.00, −0.84, 0.54). With that normal, e₃₁,f is −0.25 C/m² for a stretch along (x, y, z) = (0.00, 0.54, 0.84), against +0.17 for one across that. Of the −0.25, +0.52 comes from the electrons with the atoms held, and −0.77 from the atoms' shifts. The harvesting figure e₃₁,f²/ε is up to 0.95 GPa, with the normal along (x, y, z) = (0.00, −0.84, 0.55), where the film's relative permittivity is 7.5.", "In size, the largest longitudinal d is 3.4 pC/N, along (x, y, z) = (0.00, 0.91, 0.42). The largest voltage coefficient g of a plate with electrodes on its faces, which is d over the free crystal's permittivity, both along its normal, is 50.0 mV m/N, along (x, y, z) = (0.00, 0.90, 0.43). The largest shear coefficient of any cut is 6.4 pC/N in size, with the field along a, and the shear in a plane that contains the field. The hydrostatic coefficient, which is the polarisation that an equal pressure on all sides gives, is 0.0 pC/N in size. For a field along the polar axis, in whichever sense gives the larger result, the least of the three principal strain coefficients is −1.5 pC/N."]}, "run_times": {"this_property": ["r²SCAN DFPT Γ-point phonons, permittivity and Born charges with their ground state (4 atoms, 108 k-points, 256-point k-mesh for the density and further k-points of its own for the field's response): 33 s on 4 vCPUs (Intel Xeon).", "r²SCAN single point with Berry-phase polarisation, 5 runs (4 atoms, 7×7×7 k-mesh): 8 to 14 s each on 4 vCPUs (Intel Xeon), summing to 64 s.", "Together these used 6.5 vCPU-minutes."]}}